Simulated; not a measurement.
{"formula": "Al5Sb3Te3", "space_group": "Pmm2", "property": "electronic permittivity and Born charges", "method": {"name": "HSE06 perturbation theory, with the ions held, on the structure from r²SCAN+rVV10", "program": "dft", "known_error": "In our tests of HSE06 on 19 crystals without moments, the electronic permittivity was typically 2% from the measured one, and at worst 35% too low."}, "notes": ["The indices and the reflectance, at normal incidence, hold well below the gap and above the vibrations, and the polarisability is by Clausius and Mossotti's relation. A single permittivity is a mean over directions, and the single index and the reflectance follow from the mean electronic permittivity. The principal indices are listed lowest first, and the birefringence is their spread.", "Tensors have x along a and y in the plane of a and b, and a Born tensor is that of the atom at its site's listed position, with a row for each direction of the field. An element's sites are numbered in the structure's order.", "The structure's stability wasn't tested in HSE06.", "The values leave out spin–orbit coupling.", "The remaining notes are on the crystal's structure and ground state.", "Without spin–orbit coupling, a narrow gap in r²SCAN+rVV10 of a compound of Sb, Te, Hg or Tl can be too wide as well as too narrow."], "caution": "Some of these results are doubtful; see the notes after them.", "values": {"electronic_permittivity": 8.32, "refractive_index": 2.89, "principal_refractive_indices": [2.881, 2.887, 2.888], "birefringence": 0.007, "reflectance_below_the_gap": 0.235, "electronic_polarisability_Å3_per_formula_unit": 57.0, "electronic_permittivity_tensor": [[8.33, 0, 0], [0, 8.34, 0], [0, 0, 8.3]], "born_charges_e": [{"site": "Al1", "mean": 1.73, "tensor": [[1.8, 0, 0], [0, 1.6, 0], [0, 0, 1.77]]}, {"site": "Al2", "mean": 2.43, "tensor": [[2.55, 0, 0], [0, 2.73, -0.63], [0, 0.61, 2.01]]}, {"site": "Al3", "mean": 1.94, "tensor": [[1.87, 0, 0], [0, 1.85, 0.05], [0, -0.03, 2.1]]}, {"site": "Sb1", "mean": -1.69, "tensor": [[-1.76, 0, 0], [0, -1.51, 0], [0, 0, -1.78]]}, {"site": "Sb2", "mean": -1.7, "tensor": [[-1.68, 0, 0], [0, -1.68, -0.01], [0, -0.18, -1.73]]}, {"site": "Te1", "mean": -1.81, "tensor": [[-0.81, 0, 0], [0, -3.17, 0], [0, 0, -1.44]]}, {"site": "Te2", "mean": -1.79, "tensor": [[-2.35, 0, 0], [0, -1.36, 0.74], [0, 0.42, -1.65]]}]}, "structure": {"cell": {"a": 4.283, "b": 12.847, "c": 6.114}, "sites": [["Al", "1a", 0, 0, 0], ["Al", "2g", 0, 0.342, 0.0114], ["Al", "2h", 0.5, 0.1699, 0.5034], ["Sb", "1c", 0.5, 0, 0.2555], ["Sb", "2g", 0, 0.1724, 0.7588], ["Te", "1b", 0, 0.5, 0.757], ["Te", "2h", 0.5, 0.3457, 0.2786]], "relaxed_in": "r²SCAN+rVV10", "starting_structure": "a calculated one from the Alexandria database"}, "ground_state": {"method": "r²SCAN+rVV10", "program": "dft", "energy_above_hull_meV_per_atom": 7, "magnetic_order": "none"}, "notes_on_the_results": {"notes": ["Where the gap without exact exchange is narrow or closed, as it is here, HSE06's electronic permittivity can be far off."]}, "run_times": {"this_property": ["HSE06 single point (11 atoms, 24 k-points): 20 s on 16 vCPUs (AMD EPYC).", "HSE06 DFPT permittivity and Born charges with their ground state (11 atoms, 24 k-points, 320-point k-mesh for the field's response in a reduced basis, 480-point k-mesh for the sum of the electric susceptibility, 6-point k-mesh for the exact exchange in that response): 34 min on 32 vCPUs (Intel Xeon).", "Together these used 18 vCPU-hours."]}}